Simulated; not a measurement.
{"formula": "BaGeF6", "space_group": "R-3m", "property": "relaxed structure and formation energy", "method": {"name": "r²SCAN", "program": "dft", "known_error": "On oxides and halides in our tests, it missed measured formation enthalpies by 0.07 eV per atom and volumes by 1% on average. Its competing phases and elements may have used any of our builds. Put on one zero, their energies agreed within 0.13 meV per atom in nine of ten, but about one magnetic run in fifty ended in another state."}, "notes": ["A learned potential took the relaxation's first steps, and DFT finished it. No distortion of lower symmetry was looked for, except any that an order of spins or orbitals brings, so the crystal may be unstable against one.", "The hull is built from a list of measured and predicted phases of these elements, in the same method. Most of those were relaxed by a learned potential and then loosely by DFT, which in a few left the potential's cell as it was.", "A crystal with this formula and space group has been made, but this one began from another, predicted structure, and needn't have the same arrangement of atoms.", "The formation energy is relative to bcc Ba, diamond Ge and F₂ molecules.", "The gap of a halide in r²SCAN is typically 25 to 35% too narrow, by our tests."], "structure": {"cell": {"a": 5.215, "c": 14.466}, "sites": [["Ba", "3a", 0, 0, 0], ["Ge", "3b", 0, 0, 0.5], ["F", "18h", 0.1608, 0.8392, 0.4271]], "relaxed_in": "r²SCAN", "before_relaxation": {"source": "a calculated one from the Alexandria database", "space_group": "R-3m", "cell": {"a": 5.311, "c": 14.79}, "sites": [["Ba", "3a", 0, 0, 0], ["Ge", "3b", 0, 0, 0.5], ["F", "18h", 0.1603, 0.8397, 0.4273]]}}, "values": {"formation_energy_eV_per_atom": -3.308, "energy_above_hull_meV_per_atom": 63, "cohesive_energy_eV_per_atom": 4.71, "band_gap_eV": 7.18, "gap_is_direct": false, "least_direct_gap_eV": 7.36, "density_g_per_cm3": 4.74, "volume_Å3_per_atom": 14.2, "magnetic_order": "none", "dimensions_of_bonding": 3, "is_polar": false, "nearest_neighbours_Å": {"Ge–F": 1.79, "Ba–F": 2.94}, "neighbours": {"Ba": "12 F at 2.94 Å", "Ge": "6 F at 1.79 Å [GeF₆ octahedron]", "F": "1 Ge at 1.79 Å and 2 Ba at 2.94 Å"}, "shortest_distances_of_other_pairs_Å": {"Ba–Ge": 3.86}, "lowest_mixture_of_other_formulas": [{"formula": "Ba2GeF8", "space_group": "C2/m", "share_of_atoms": 0.688, "formation_energy_eV_per_atom": -3.573, "structure_is_from": "Alexandria"}, {"formula": "GeF4", "space_group": "Cmce", "share_of_atoms": 0.312, "formation_energy_eV_per_atom": -2.532, "structure_is_from": "our own calculations"}], "energy_above_that_mixture_meV_per_atom": -60}, "measured": ["Measured: density 4.56 g/cm³.", "Measured: volume 13.63 Å³/atom (diffraction)."], "notes_on_the_results": {"notes": ["Through its 12 F, Ba shares edges with 6 Ba and 6 Ge. Through its 6 F, Ge shares edges with 6 Ba.", "The crystal lies 63 meV per atom above another structure of this formula, a measured one (COD 1010206) in space group R-3m too but with its atoms arranged differently. That structure has a formation energy of −3.370 eV per atom and 13.8 Å³ per atom, and is listed with 8 atoms in its primitive cell. On its own mesh of k-points, that structure's gap is 7.0 eV in r²SCAN.", "The GeF₄ in the mixture lies 4 meV per atom below a measured form, which is in space group I-43m (COD 1530188).", "No moments survive from a start with parallel spins.", "The band gap is indirect, from the zone-boundary point k = (0, 0, 1.5) to Γ. The least direct gap lies at Γ. Here k is in the reciprocal axes of the conventional cell."]}, "run_times": {"relaxation_and_ground_state": ["The learned potential PET-MAD, first guess at the structure, which DFT may not use (8 atoms): 18 s on 4 vCPUs (Intel Xeon).", "r²SCAN single point, 2 runs (8 atoms): 8 s (108 k-points, spin-polarised) and 9 s (7×7×7 k-mesh) on 4 vCPUs (Intel Xeon).", "r²SCAN relaxation (8 atoms, 108 k-points, 4 steps): 7 s on 4 vCPUs (Intel Xeon).", "r²SCAN single point with band energies, 2 runs (8 atoms, 108 k-points): 7 s (bands at 13 k-points) and 13 s (bands at 66 k-points) on 4 vCPUs (Intel Xeon).", "Together these used 4.1 vCPU-minutes."]}}